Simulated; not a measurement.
{"formula": "MnCo3", "space_group": "Pm-3m", "property": "magnetocrystalline anisotropy and orbital moments", "method": {"name": "r²SCAN with spin–orbit coupling, by second variation with a local stand-in for r²SCAN's exchange–correlation kernel in the spins' response", "program": "dft", "known_error": "We haven't tested its orbital moments against measurements."}, "notes": ["Orbital moments are means over a site's atoms, within atomic spheres, in second variation, and positive where parallel to the atom's spin.", "The finest k-mesh has 864 points, with 39 empty bands and a smearing of 0.1 eV.", "The remaining notes are on the crystal's structure and ground state.", "r²SCAN puts the magnetic metals Cr, Fe and Co too low in energy beside many of their compounds, so one that has been made can seem unstable, most of all where that element is among its competing phases.", "r²SCAN can give a metal moments that are too large, or that the real one lacks, and can choose the wrong order."], "caution": "The crystal's structure or ground state is in some doubt; see the notes after the results.", "structure": {"cell": {"a": 3.605}, "sites": [["Mn", "1a", 0, 0, 0], ["Co", "3c", 0, 0.5, 0.5]], "relaxed_in": "r²SCAN", "starting_structure": "a calculated one from the Alexandria database"}, "values": {"anisotropy_constant_MJ_per_m3": null, "spin_magnetisation_T": 2.23, "orbital_moments_μB": {"spins along a": {"Mn": 0.008, "Co": 0.08}}}, "measured": ["Measured on Co0.75Mn0.25 (alloy, Fm-3m): saturation moment per atom 0.5 μB (magnetisation)."], "ground_state": {"method": "r²SCAN", "program": "dft", "energy_above_hull_meV_per_atom": 141, "magnetic_order": "ferromagnetic"}, "notes_on_the_results": {"notes": ["Spin–orbit coupling is added to the collinear state by second variation. In r²SCAN the spin moments within atomic spheres are Mn 3.48, Co 1.91 μB.", "The crystal and its order are cubic, so to second order in the coupling no direction is favoured. The fourth-order constant that is left isn't calculated. In a metal it is usually some hundredths of a MJ/m³, but can be much more where an atom has a large orbital moment.", "The remaining notes are on the crystal's structure and ground state.", "Learned potentials relaxed some other structures of this formula and put them higher, and DFT didn't calculate them, so one may still be lower."]}, "run_times": {"this_property": ["r²SCAN single point with force-theorem magnetic anisotropy (4 atoms, 864 k-points, spin-polarised): 27 s on 4 vCPUs (Intel Xeon)."]}}